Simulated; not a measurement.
{"formula": "AgAlP2S6", "space_group": "C2", "property": "spin–orbit splittings at the band edges", "method": {"name": "r²SCAN with spin–orbit coupling", "program": "dft", "known_error": "In our tests on 11 semiconductors with no atom heavier than tellurium, r²SCAN's split-off energies were typically 5% under the measured ones (in Carrier and Wei, arXiv:cond-mat/0403409), while its gaps are usually too narrow, and its spin splittings have had only one test against measurement (Sakano et al., arXiv:1205.3005)."}, "notes": ["The bands, and so the gap, were made self-consistent with spin–orbit coupling, with no atom moved.", "Coordinates of k are in the reciprocal axes of the conventional cell.", "The remaining notes are on the crystal's structure and ground state.", "r²SCAN+rVV10 puts Cu's and Ag's filled d levels too high, so such a compound's gap is typically 0.6 to 1.1 eV too narrow, and can close."], "values": {"r²SCAN_gap_without_the_coupling_eV": 2.18, "r²SCAN_gap_with_the_coupling_eV": 2.18, "valence_top_at": "zone-boundary point k = (0, 1, 0)", "conduction_bottom_at": "Γ", "valence_spin_splitting_meV": 0, "valence_spin_splitting_coefficient_α_eV_Å": "under 0.05", "conduction_spin_splitting_meV": 0, "conduction_spin_splitting_coefficient_α_eV_Å": "under 0.05"}, "structure": {"cell": {"a": 6.016, "b": 10.429, "c": 6.762, "beta": 106.75}, "sites": [["Ag", "2a", 0, 0, 0], ["Al", "2a", 0, 0.666, 0], ["P", "4c", 0.0554, 0.3334, 0.1697], ["S", "4c", 0.2134, 0.506, 0.2516], ["S", "4c", 0.2265, 0.6803, 0.7514], ["S", "4c", 0.2549, 0.8131, 0.249]], "relaxed_in": "r²SCAN+rVV10", "starting_structure": "a calculated one, made by putting other elements into a structure from the Materials Project or the Crystallography Open Database and relaxing it with the learned potential PET-OMat"}, "ground_state": {"method": "r²SCAN+rVV10", "program": "dft", "energy_above_hull_meV_per_atom": 0, "magnetic_order": "none"}, "notes_on_the_results": {"notes": ["Without the coupling, neither edge is a threefold level that lies clear of the other bands, so no split-off energy is given.", "Spins at the valence edge: the band's two branches lie within 1 meV of each other. Near the zone-boundary point k = (0, 1, 0) they have no splitting that is linear in k, or one with a coefficient under 0.05 eV Å. The fit gives about 0.028, which is too small to be resolved here.", "Spins at the conduction edge: the band's two branches lie within 1 meV of each other. Near Γ they have no splitting that is linear in k, or one with a coefficient under 0.05 eV Å. The fit gives about 0.007, which is too small to be resolved here."]}, "run_times": {"this_property": ["r²SCAN single point, 2 runs (10 atoms): 9 s (48 k-points) and 16 s (180 k-points) on 4 vCPUs (AMD EPYC).", "r²SCAN single point with band energies (10 atoms, 48 k-points, bands at 118 k-points): 10 s on 16 vCPUs (AMD EPYC).", "r²SCAN single point with band energies (10 atoms, 48 k-points, bands at 20 k-points): 10 s on 4 vCPUs (AMD EPYC).", "r²SCAN+SOC single point with band energies (10 atoms, 48 k-points, with a search for the band edges over many further k-points): 17 s on 16 vCPUs (AMD EPYC).", "Together these used 9.5 vCPU-minutes."]}}